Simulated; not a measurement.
{"formula": "RbCo2Se2", "space_group": "I4/mmm", "property": "orbital make-up of the electronic states", "method": {"name": "r²SCAN, with Löwdin's projections of the states", "program": "our DFT code", "known_error": "In our tests on 61 crystals, our DFT code and VASP agreed within 0.05 eV on a centre and 1 point on a share nine times in ten, but another choice of orbitals often changes a share by 10 to 60% of itself, and typically moves a centre by 0.1 eV, or by 0.3 for an early metal's d and 0.7 for a metal's p."}, "notes": ["Our DFT code projects the states on free atoms' orbitals, made orthogonal by Löwdin's method, and our own script averages over energy, so counts and shares are approximate.", "A shell's centre is the mean energy of the middle 80% of its filled states, over all its element's atoms, and its marks are the means around their 10% and 90% points. Its count includes its share of the bonds, so a formally empty shell has one too.", "Energies are from the valence-band top, and states are counted down to −12 eV, or −17 for Rb 4p and Se 4p. A shell may have gaps between its marks, so its centre is a mean and needn't be a level. Weight in a distant band can pull a mark far out, and the centre too.", "The shares of the highest filled and the lowest empty state are means over any states that are degenerate with them. Those within 0.3 eV can differ, since a flatter band nearby can outweigh that state.", "The rest of the states lies in shells that aren't named, such as most elements' outer s, or in no orbital, as between the atoms. Most metals' empty p shells aren't projected on, so their neighbours' counts and shares take in part of that weight.", "These states are calculated without spin–orbit coupling, which would split Rb 4p and Se 4p.", "The remaining notes are on the crystal's structure and ground state.", "r²SCAN's large moments can open a gap in a chalcogenide or pnictide of Fe, Co or Ni that is really a metal, as FeSe is, though a real gap may also be over twice as wide.", "r²SCAN can choose the wrong magnetic order, or give one to a crystal that really has none.", "r²SCAN puts the magnetic metals Cr, Fe and Co too low in energy beside many of their compounds, so this crystal's energy above the hull may be too high."], "caution": "The crystal's structure or ground state is in some doubt; see the notes after the results.", "structure": {"cell": {"a": 3.851, "c": 14.806}, "sites": [["Rb", "2a", 0, 0, 0], ["Co", "4d", 0, 0.5, 0.25], ["Se", "4e", 0, 0, 0.3517]], "relaxed_in": "r²SCAN", "starting_structure": "a calculated one from the Materials Project"}, "values": {"filled_shells": {"Rb 4p": {"electrons_per_atom": 6.0, "centre_eV": -12.39, "lower_mark_eV": -12.7, "upper_mark_eV": -12.2}, "Co 3d": {"electrons_per_atom": 7.7, "centre_eV": -2.64, "lower_mark_eV": -4.8, "upper_mark_eV": -0.8}, "Se 4p": {"electrons_per_atom": 4.9, "centre_eV": -4.13, "lower_mark_eV": -5.9, "upper_mark_eV": -1.3}}, "shares_within_0.3_eV_of_the_valence_band_top_percent": {"Co 3d": 62, "Se 4p": 26, "the rest": 12}, "shares_within_0.3_eV_of_the_conduction_band_bottom_percent": {"Co 3d": 81, "Se 4p": 12, "the rest": 7}, "shares_of_the_highest_filled_state_percent": {"Co 3d": 54, "Se 4p": 35, "the rest": 11}, "shares_of_the_lowest_empty_state_percent": {"Co 3d": 60, "Se 4p": 20, "the rest": 20}}, "ground_state": {"method": "r²SCAN", "program": "our DFT code", "energy_above_hull_meV_per_atom": 55, "magnetic_order": "antiferromagnetic"}, "notes_on_the_results": {"notes": ["The highest energy at which Rb 4p holds most of the states is −12.13 eV, and the next band begins 5.85 eV above that.", "The remaining notes are on the crystal's structure and ground state.", "In its magnetic order, a distortion strains the crystal by up to 0.4% and shifts atoms by up to 0.09 Å, which is averaged out in the structure that is given."]}, "run_times": {"this_property": ["Our DFT code, r²SCAN single point with density of states (20 atoms, 108 k-points, 605-point k-mesh for the density of states, spin-polarised): 1.8 min on 16 vCPUs (AMD EPYC)."]}}